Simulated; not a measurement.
{"title": "Selective deposition: a molecule's loss from a full layer of BuSH [butanethiol] on Mo(110), with half a layer of O in threefold hollows (2×1), by heat", "notation": "A star marks what is bound to the surface. Where an atom or a bond is called the face's, it may be the layer's.", "scope": "Only a few sorts of loss were searched, and “the by-product” is whatever leaves the layer. The molecule's going back as it came isn't among them. What a scission leaves on the metal wasn't followed further. No other isomer of what leaves was searched.", "series": [{"series": "Selective deposition: a molecule's loss from a layer of BuSH [butanethiol] on each surface, by heat", "what_changes": "the surface"}, {"series": "Selective deposition: a molecule's loss from a layer of each inhibitor on Mo(110), with half a layer of O in threefold hollows (2×1), by heat", "what_changes": "the inhibitor"}], "method": {"slab": "The slab was cut from the bulk crystal, with 4 atomic layers. The lowest 2 are held at the bulk's places. Its pattern was then repeated in a wider cell. It carries a layer of C₄H₉S from BuSH, held by S–Mo bonds (BuSH → C₄H₉S* + ½ H₂), with 9 in the cell, or 5.0 per nm². Learned potentials proposed that packing, and it's full by our own criterion. For each sort of loss up to three molecules were tried, from the half that the potential finds better held (or the nearest pairs, for a disulfide), and the easiest is given. A weaker one may go sooner, and the last ones later. For this record DFT relaxed all but the 52 held atoms of the slab's 243 (Mo₁₀₄C₃₆H₈₁S₉O₁₃), in a periodic cell of 13.70 by 14.32 Å at 112° (1.82 nm²) that is 30 Å high.", "dft": "Plane-wave PAW DFT, with a cutoff of 540 eV (around which the plane waves fade out), a 2×2 mesh of k-points shifted from Γ by 0.5 and 0.5 of a step, Gaussian smearing of 0.2 eV and a dipole correction. Each gas is one molecule in a box, at the same cutoff. Structures were converged on r²SCAN+rVV10's own forces, to 0.03 eV/Å unless a doubt says otherwise, by our optimiser, in which a learned potential only chooses the next point. Each energy is then a single point with a search for lower electronic states, magnetic ones included. The values in optB88-vdW, rev-vdW-DF2 and RPBE are such single points on r²SCAN+rVV10's structures, and not those methods' own minima or saddles. RPBE has no dispersion term, so can put a state that dispersion binds, as it does a large adsorbed molecule, far too high.", "search_for_reactions": "The sorts of reaction were chosen by rule, from the molecule's groups and the face's sites. Each was searched with the potential PET-MAD (PET-MAD-S 1.6, learned from r²SCAN without spin), with D3(BJ) added, from many conformers at a few sites of each kind, by climbing from half-made bonds and by driving them. DFT followed the likeliest paths of the likeliest sorts, going by their tops and by how firmly their products are held. A product is its own path's, and a lower one may lie at another site. A saddle has a negative curvature in DFT, and was followed down on both sides. No barrier was searched for between the layer and a path's own start. A lower path, or another reaction altogether, may exist.", "warnings": "The optimiser's points go through the program's interface for dynamics, which can warn of a trajectory's energy whenever the search jumps to an unrelated structure. A real change of electronic state at a given structure shows against its single point, and is then listed as a doubt.", "states": "All of these are r²SCAN+rVV10's, unless a key names another method. An atom's number is its place in the cell, and a bonded neighbour is any atom within about 1.3 times the sum of the covalent radii, which at a saddle can be a mere contact. Energies count from the surface before the step, with any arriving gas far away. An imaginary wavenumber is from DFT's curvature along a direction that the optimiser's model gave, so its size is a lower limit. Where a molecule has no bound empty level, its LUMO is a state of its box. The dipole is the whole cell's, and is positive where its positive end is on top. Positions are those of the molecule and the atoms that hold it, with the vacuum along +z."}, "known_errors": ["This method's transition states missed our check against measurements: r²SCAN+rVV10 put 18 of 19, mostly of small molecules on silicon and metals, lower against the gas than experiments do, and was off by 0.38 eV on average (76% of their mean size, or 3.7 decades in a rate at 250 °C), and rev-vdW-DF2 by 0.30 eV (59%). A second check judged r²SCAN+rVV10's mean errors by pass marks that we fixed beforehand. Its measurements are mostly of small molecules, and its desorptions mostly of weakly bound ones, near 200 K. The 55 free-energy barriers to desorption from metals were 22% off, mostly too high, which passes, but is no better than guessing one value for all (rev-vdW-DF2 was 30% off, mostly too low, and misses). Without Au and Ag r²SCAN+rVV10's error is 32%, which would miss. The 31 on bare oxides and graphite were 18% off, which passes (rev-vdW-DF2 was 29% off, and misses). The 20 prefactors of desorption were 1.5 decades off, mostly too high, which only just passes, but is no better than guessing one value for all. The 16 free-energy barriers to a first reaction on metals were 26% off, mostly too low, which misses (rev-vdW-DF2 was 26% off, mostly too low, and misses). The 14 free-energy barriers to a layer's decomposition on metals were 51% off, mostly too high, which misses, and is no better than guessing one value for all (rev-vdW-DF2 was 50% off, and misses). The worst was four times too high, in a perfect layer that left its fragments no free site, and 3 more layers gave no value. The 10 chances that a precursor reacts at a collision were 4.2 decades off, too high in 8, which misses, and is no better than guessing one value for all (rev-vdW-DF2 was 4.0 decades off, too high in 8, and misses). About half of those references are our estimates from the dose that saturates a face, whereas the calculation is for its best site. The 12 chances that H₂ or CH₄ reacts at a collision with a metal were 1.6 decades off, too high in 12, which passes (rev-vdW-DF2 was 1.0 decades off, too high in 10, and passes). The 43 full layers' densities were 27% off, which misses. On metals the outcome was right for 42 of 43 molecules that react on heating, and 18 of 27 that leave whole, which misses. Another 5 of its slowest cases hadn't ended. No rate was checked for a precursor of Mo, Ru or Hf, on a native oxide, or for any precursor on a layer.", "Outside the rates, energies are electronic ones, extrapolated to no smearing, with no zero-point, thermal or entropy terms and no spin–orbit coupling. They hold for this slab and coverage, and the slab's size wasn't varied for this case.", "The layer is one small, perfect patch, and its neighbours' rearranging adds noise to every energy. A molecule beside a gap, a step or an earlier loss may go much sooner. One that has made further bonds to the face or to its neighbours, which this layer leaves out, may go much later.", "These are calculated steps on ideal slabs, and no forecast of whether or where a film grows, even where the methods agree. A rule that we built on such steps called 22 of 50 published cases of selective deposition rightly (44%), where always saying “no selectivity” gets 25."], "doubts": ["The pattern of O is borrowed from W(110).", "Some of these results are doubtful; see the notes after them."], "reactions": [{"sort": "loss of an alkene", "equation": "C₄H₉S* → C₄H₈ + S* + H*", "reacting_bonds": {"where_the_path's_search_began": "with a hydrogen going to an O atom bonded to three Mo, for the first molecule that was tried", "bonds_to_form": ["H240–O111"], "bonds_to_break": ["S234–C233", "C232–H240"]}, "outcome": "One saddle was found on the path.", "values": [{"quantity": "energy of the highest saddle, from the surface before it", "eV": {"r²SCAN+rVV10": 1.45, "optB88-vdW": 1.35, "rev-vdW-DF2": 1.32, "RPBE": 1.59}, "agreement": "The slab's 3 methods with dispersion agree on the sign, and span 0.13 eV, or 9% of r²SCAN+rVV10's value. RPBE, without dispersion, has the same sign as r²SCAN+rVV10."}, {"quantity": "reaction energy with all the products on the surface, from the surface before it", "eV": {"r²SCAN+rVV10": 0.28, "optB88-vdW": 0.29, "rev-vdW-DF2": 0.32, "RPBE": 0.5}, "agreement": "The slab's 3 methods with dispersion agree on the sign, and span 0.04 eV, or 14% of r²SCAN+rVV10's value. RPBE, without dispersion, has the same sign as r²SCAN+rVV10."}, {"quantity": "reaction energy with the by-product in the gas, from the surface before it", "eV": {"r²SCAN+rVV10": 1.04, "optB88-vdW": 1.19, "rev-vdW-DF2": 0.98, "RPBE": -0.26}, "agreement": "The slab's 3 methods with dispersion agree on the sign, and span 0.21 eV, or 20% of r²SCAN+rVV10's value. RPBE, without dispersion, has the opposite sign to r²SCAN+rVV10."}, {"quantity": "desorption energy of the by-product, which includes the surface's relaxation afterwards, with no barrier searched for", "eV": {"r²SCAN+rVV10": 0.76, "optB88-vdW": 0.9, "rev-vdW-DF2": 0.66, "RPBE": -0.77}, "agreement": "The slab's 3 methods with dispersion agree on the sign, and span 0.24 eV, or 32% of r²SCAN+rVV10's value. RPBE, without dispersion, has the opposite sign to r²SCAN+rVV10."}], "states": [{"state": "the path's start", "is": "a minimum", "energy_eV": 0.06, "lengths_Å": {"H240–O111": 2.31, "S234–C233": 1.85, "C232–H240": 1.09}}, {"state": "the saddle", "is": "a saddle", "energy_eV": 1.45, "lengths_Å": {"H240–O111": 1.33, "S234–C233": 2.59, "C232–H240": 1.29}, "angles_deg": {"C232–H240–O111": 172}, "imaginary_wavenumber_per_cm": 1360, "bonded_neighbours_Å": {"O111": "Mo98 2.01, Mo92 2.10, Mo85 2.14", "C232": "H241 1.09, H240 1.29, C233 1.40, C231 1.53", "C233": "H243 1.08, H242 1.09, C232 1.40", "S234": "Mo87 2.34, Mo92 2.41, Mo89 2.50", "H240": "C232 1.29"}, "bader_charges_e": {"O111": -1.11, "C232": -0.12, "C233": -0.04, "S234": -0.71, "H240": 0.39}, "work_function_eV": 3.22, "dipole_e_Å": 1.53, "other_bonds_since_the_reactants": "Mo89–S234 formed"}, {"state": "the path's end", "is": "a minimum", "energy_eV": 0.28, "lengths_Å": {"H240–O111": 0.97, "S234–C233": 3.31, "C232–H240": 2.53}, "bonded_neighbours_Å": {"O111": "H240 0.97, Mo98 2.06, Mo92 2.15, Mo85 2.23", "C232": "H241 1.09, C233 1.33, C231 1.49", "C233": "H243 1.08, H242 1.09, C232 1.33", "S234": "Mo87 2.34, Mo92 2.40, Mo89 2.46", "H240": "O111 0.97"}, "bader_charges_e": {"O111": -1.22, "C232": -0.06, "C233": -0.08, "S234": -0.74, "H240": 0.62}, "work_function_eV": 3.32, "dipole_e_Å": 1.43, "other_bonds_since_the_reactants": "Mo89–S234 formed"}, {"state": "the surface after the step", "is": "a minimum", "lengths_Å": {"H240–O111": 0.96}, "bonded_neighbours_Å": {"O111": "H240 0.96, Mo98 2.06, Mo92 2.16, Mo85 2.22", "S234": "Mo87 2.35, Mo92 2.40, Mo89 2.48", "H240": "O111 0.96"}, "bader_charges_e": {"O111": -1.21, "S234": -0.76, "H240": 0.61}, "work_function_eV": 3.32, "dipole_e_Å": 1.44, "other_bonds_since_the_reactants": "Mo89–S234 formed"}, {"state": "the leaving gas", "is": "a molecule of C₄H₈", "bonded_neighbours_Å": {"C232": "H241 1.09, C233 1.33, C231 1.49", "C233": "H243 1.08, H242 1.08, C232 1.33"}, "bader_charges_e": {"C232": -0.03, "C233": -0.05}, "homo_lumo_gap_eV": {"r²SCAN+rVV10": 5.96}}], "positions_Å": {"the saddle": "Mo85 9.78 7.08 12.65; Mo87 8.66 2.04 12.65; Mo89 11.36 1.15 12.80; Mo92 10.49 4.10 12.73; Mo98 7.88 5.10 12.63; O111 9.38 5.42 13.93; C230 7.82 6.21 18.21; C231 8.04 5.94 16.72; C232 9.18 4.94 16.50; C233 8.90 3.57 16.51; S234 10.07 2.49 14.46; H235 8.72 6.63 18.67; H236 7.00 6.93 18.35; H237 7.57 5.30 18.75; H238 8.27 6.88 16.21; H239 7.14 5.57 16.25; H240 9.37 5.17 15.24; H241 10.12 5.21 16.99; H242 7.92 3.21 16.20; H243 9.55 2.85 16.97", "the surface after the step": "Mo85 9.79 7.10 12.61; Mo87 8.66 2.04 12.66; Mo89 11.36 1.16 12.82; Mo92 10.50 4.09 12.73; Mo98 7.87 5.10 12.61; O111 9.36 5.41 13.99; S234 10.07 2.50 14.47; H240 9.23 5.41 14.95"}}, {"sort": "S–C scission", "equation": "C₄H₉S* → C₄H₉* + S*", "reacting_bonds": {"where_the_path's_search_began": "with the C brought to a Mo atom bonded to ten Mo, one O and one S, for the first molecule that was tried", "bonds_to_break": ["S234–C233"], "pairs_that_the_search_drew_together": ["C233–Mo87"]}, "outcome": "One saddle was found on the path.", "values": [{"quantity": "energy of the highest saddle, from the surface before it", "eV": {"r²SCAN+rVV10": 1.01, "optB88-vdW": 1.0, "rev-vdW-DF2": 0.94, "RPBE": 1.06}, "agreement": "The slab's 3 methods with dispersion agree on the sign, and span 0.07 eV, or 7% of r²SCAN+rVV10's value. RPBE, without dispersion, has the same sign as r²SCAN+rVV10."}, {"quantity": "reaction energy with all the products on the surface, from the surface before it", "eV": {"r²SCAN+rVV10": 0.31, "optB88-vdW": 0.47, "rev-vdW-DF2": 0.38, "RPBE": 1.1}, "agreement": "The slab's 3 methods with dispersion agree on the sign, and span 0.16 eV, or 52% of r²SCAN+rVV10's value. RPBE, without dispersion, has the same sign as r²SCAN+rVV10."}], "states": [{"state": "the saddle", "is": "a saddle", "energy_eV": 1.01, "lengths_Å": {"S234–C233": 2.51, "C233–Mo87": 2.89}, "imaginary_wavenumber_per_cm": 163, "bonded_neighbours_Å": {"Mo87": "O113 2.03, S234 2.33, 10 Mo at 2.60 to 3.20", "C233": "H243 1.08, H242 1.09, C232 1.50", "S234": "Mo87 2.33, Mo92 2.37, Mo89 2.42"}, "bader_charges_e": {"Mo87": 0.68, "C233": -0.15, "S234": -0.63}, "work_function_eV": 3.43, "dipole_e_Å": 1.32, "other_bonds_since_the_reactants": "Mo89–S234 formed"}, {"state": "the path's end", "is": "a minimum", "energy_eV": 0.31, "lengths_Å": {"S234–C233": 2.8, "C233–Mo87": 2.39}, "bonded_neighbours_Å": {"Mo87": "O113 2.04, S234 2.33, C233 2.39, 10 Mo at 2.59 to 3.23", "C233": "H242 1.09, H243 1.11, C232 1.54, Mo87 2.39, Mo84 2.44", "S234": "Mo87 2.33, Mo89 2.38, Mo92 2.40"}, "bader_charges_e": {"Mo87": 0.83, "C233": -0.38, "S234": -0.67}, "work_function_eV": 3.52, "dipole_e_Å": 1.23, "other_bonds_since_the_reactants": "Mo84–C233, Mo84–H243 and Mo89–S234 formed, and Mo84–S192 parted"}]}], "rates": {"about": "Rates are by transition-state theory, from each named method's energies on r²SCAN+rVV10's structures, with a value for each temperature. The spread is the range of the methods' logarithms. rev-vdW-DF2 and optB88-vdW are close kin, so their agreement shows little. Gases are ideal, with their translation, rigid rotation, symmetry number and spin. Calculated vibrations are r²SCAN+rVV10's harmonic ones, of the whole molecule and of the surface's light atoms that it engages. A small imaginary one counts as real, and any under 50 cm⁻¹ is raised to that. Estimated vibrations come from a rule of ours, which turns a gas's rigid motions into soft vibrations and is fitted to calculated ones, so their prefactors are only typical ones. On 919 calculated states, most of them outside that fit, it misses the free energy's thermal part by 12% on average (about 13-fold in a rate at 280 °C), and by far more with bulky ligands, so it's shifted to match a like calculated state where there is one. Every site is taken to cover 0.2 nm², to match the calculated one, to ignore its neighbours and to trap each molecule that strikes it while it's empty. Desorption follows from that by detailed balance. “At once” marks a constant over kT/h, about 10¹³ s⁻¹, where this theory fails and no spread is given. A reaction's rate is how fast an unreacted site is converted for good, if that were its only reaction. A product can fall back until its by-product leaves, or until a further step uses it up, which is assumed to take a second. Only the time that a site spends unreacted is counted, so a rate can exceed that step's. A layer's group that leaves as a molecule counts as lost only once it's in the gas. Tunnelling, other conformers and a weakly bound molecule's free gliding are left out, so the spread isn't the whole error. These are single steps on an ideal face, and not rates of growth.", "celsius": [150, 250, 350, 450], "reactions": [{"equation": "C₄H₉S* → C₄H₈ + S* + H*", "vibrations": "estimated", "over_its_transition_state": {"log10_prefactor_per_second_at_250_C": 13.1, "arrhenius_activation_energy_eV_at_250_C": {"r²SCAN+rVV10": 1.37, "rev-vdW-DF2": 1.24, "optB88-vdW": 1.27}, "log10_rate_constant_per_second": {"r²SCAN+rVV10": [-3.2, -0.1, 2.0, 3.5], "rev-vdW-DF2": [-1.8, 1.1, 3.0, 4.4], "optB88-vdW": [-2.0, 0.8, 2.8, 4.2], "spread": [1.4, 1.2, 1.0, 0.9]}}, "log10_reverse_rate_constant_per_second": {"r²SCAN+rVV10": [-0.3, 2.3, 4.1, 5.4], "rev-vdW-DF2": [1.6, 3.9, 5.4, 6.6], "optB88-vdW": [1.0, 3.3, 5.0, 6.2], "spread": [1.9, 1.6, 1.3, 1.2]}, "desorption_of_its_by_product": {"log10_prefactor_per_second_at_250_C": 17.6, "arrhenius_activation_energy_eV_at_250_C": {"r²SCAN+rVV10": 0.71, "rev-vdW-DF2": 0.61, "optB88-vdW": 0.85}, "log10_rate_constant_per_second": {"r²SCAN+rVV10": [9.1, 10.7, 11.8, 12.6], "rev-vdW-DF2": [10.3, 11.7, 12.6, "at once"], "optB88-vdW": [7.4, 9.4, 10.7, 11.6], "spread": [2.9, 2.3, 1.9, null]}}, "log10_rate_per_site_per_second_if_it_were_the_only_reaction": {"r²SCAN+rVV10": [-3.2, -0.1, 2.0, 3.5], "rev-vdW-DF2": [-1.8, 1.1, 3.0, 4.4], "optB88-vdW": [-2.0, 0.8, 2.8, 4.2], "spread": [1.4, 1.2, 1.0, 0.9]}}, {"equation": "C₄H₉S* → C₄H₉* + S*", "note": "By r²SCAN+rVV10 at 150 °C its product mostly falls back, so its rate rests on the assumed further step, and would be higher if that is quicker, as when its parts move apart on the metal or one of them desorbs.", "vibrations": "calculated and estimated", "over_its_transition_state": {"log10_prefactor_per_second_at_250_C": 13.1, "log10_rate_constant_per_second": {"r²SCAN+rVV10": [1.3, 3.6, 5.1, 6.2], "rev-vdW-DF2": [2.1, 4.2, 5.6, 6.7], "optB88-vdW": [1.5, 3.7, 5.2, 6.3], "spread": [0.8, 0.6, 0.5, 0.5]}}, "log10_rate_per_site_per_second_if_it_were_the_only_reaction": {"r²SCAN+rVV10": [-3.3, -2.7, -2.3, -2.1], "rev-vdW-DF2": [-4.1, -3.4, -2.9, -2.6], "optB88-vdW": [-5.1, -4.2, -3.6, -3.2], "spread": [1.8, 1.5, 1.3, 1.1]}}]}, "notes_on_the_results": {"doubts": ["The layer is crowded, in that its weakest molecule gains 1.1 eV less than a lone one in r²SCAN+rVV10. Any one molecule's loss can relieve that, so a fast loss may only thin the layer.", "In C₄H₉S* → C₄H₉* + S* nothing was followed to the gas. Its products lie where the path ended, which may be far above their lowest places. So the molecule may decompose nearly as fast as it crosses that top."]}, "run_times": ["r²SCAN+rVV10 relaxation, with the learned potential PET-MAD choosing the steps, 2 runs (231 to 243 atoms): 319 to 504 s each on 32 vCPUs (AMD EPYC, Intel Xeon).", "r²SCAN+rVV10 single point, with a search for lower electronic states, 8 runs (231 to 243 atoms): 629 to 2,315 s each on 32 vCPUs (AMD EPYC, Intel Xeon).", "search for the step's paths with the learned potential PET-MAD and D3(BJ), 2 runs (243 atoms): 5,723 to 6,817 s each on 32 vCPUs (AMD EPYC, Intel Xeon).", "r²SCAN+rVV10 search for saddles and their ends in the DFT code, with the learned potential PET-MAD choosing the steps, 2 runs (243 atoms): 4,790 to 8,727 s each on 32 vCPUs (AMD EPYC, Intel Xeon).", "rev-vdW-DF2 single point, with a search for lower electronic states (243 atoms): 400 s on 32 vCPUs (AMD EPYC).", "optB88-vdW single point, with a search for lower electronic states (243 atoms): 296 s on 32 vCPUs (AMD EPYC).", "RPBE single point, with a search for lower electronic states (243 atoms): 284 s on 32 vCPUs (AMD EPYC).", "rev-vdW-DF2 single points on 2 structures in the DFT code, with a search for lower electronic states (243 atoms): 738 s on 32 vCPUs (AMD EPYC).", "optB88-vdW single points on 2 structures in the DFT code, with a search for lower electronic states (243 atoms): 658 s on 32 vCPUs (AMD EPYC).", "RPBE single points on 2 structures in the DFT code, with a search for lower electronic states (243 atoms): 1,136 s on 32 vCPUs (Intel Xeon).", "r²SCAN+rVV10 relaxation of a molecule in the DFT code, with the learned potential PET-MAD choosing the steps (12 atoms): 55 s on 8 vCPUs (Intel Xeon).", "r²SCAN+rVV10 single point of a molecule in the DFT code, with a search for lower electronic states (12 atoms): 79 s on 8 vCPUs (Intel Xeon).", "rev-vdW-DF2 single point of a molecule in the DFT code, with a search for lower electronic states (12 atoms): 21 s on 8 vCPUs (AMD EPYC).", "optB88-vdW single point of a molecule in the DFT code, with a search for lower electronic states (12 atoms): 21 s on 8 vCPUs (AMD EPYC).", "RPBE single point of a molecule in the DFT code, with a search for lower electronic states (12 atoms): 11 s on 8 vCPUs (AMD EPYC).", "rev-vdW-DF2 single points on 3 structures in the DFT code, with a search for lower electronic states (243 atoms): 1,442 s on 32 vCPUs (AMD EPYC).", "optB88-vdW single points on 3 structures in the DFT code, with a search for lower electronic states (243 atoms): 2,864 s on 32 vCPUs (Intel Xeon).", "RPBE single points on 3 structures in the DFT code, with a search for lower electronic states (243 atoms): 1,037 s on 32 vCPUs (AMD EPYC).", "r²SCAN+rVV10 force constants by finite differences in the DFT code, 4 runs (243 atoms): 441 to 7,235 s each on 32 vCPUs (AMD EPYC, Intel Xeon)."]}